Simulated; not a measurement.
{"formula": "LaTiO2N", "space_group": "I2_12_12_1", "property": "Raman spectrum", "method": {"name": "harmonic modes at Γ, from force constants, Born charges and Raman tensors by perturbation theory in r²SCAN, with Placzek's formula for a powder's areas at 532 nm and 300 K, off resonance", "program": "The DFT code, with our own scripts for the modes, their symmetries and their areas", "known_error": "In our tests on 40 insulators, half of 110 measured Raman lines were met within 1.4%, and nine in ten within 7%; none of those crystals had an imaginary mode at Γ."}, "notes": ["Strongest means of largest area. Widths aren't calculated, and a narrow line may stand taller.", "A mode whose frequency is imaginary or zero has no Raman strength.", "Only a few kinds of bond are examined in naming a mode's motion, so it may also stretch others.", "A negative frequency is an imaginary one.", "Stability away from Γ wasn't calculated.", "The remaining notes are on the crystal's structure and ground state.", "The gap in r²SCAN is typically 20 to 30% too narrow, by our tests."], "caution": "Some of these results are doubtful; see the notes after them.", "structure": {"cell": {"a": 5.614, "b": 5.629, "c": 7.778}, "sites": [["La", "4b", 0.25, 0.0072, 0], ["Ti", "4a", 0.7302, 0, 0.25], ["O", "4b", 0.25, 0.5727, 0], ["O", "4c", 0, 0.25, 0.2062], ["N", "4c", 0, 0.25, 0.7849]], "relaxed_in": "r²SCAN", "starting_structure": "a calculated one from the Materials Project"}, "values": {"lines_allowed_by_symmetry": 27, "strongest_line_cm-1": null, "strongest_line_percent_of_area": null, "strongest_line_efficiency_1e-9_per_cm_per_sr": null, "total_efficiency_1e-9_per_cm_per_sr": null, "lines": [{"frequency_cm-1": -65, "symmetry": "B2", "area_percent_of_strongest": null, "kinetic_energy_and_motion": "Ti 50%, O 44%; stretches Ti–O"}, {"frequency_cm-1": 67, "symmetry": "B1", "area_percent_of_strongest": null, "kinetic_energy_and_motion": "O 71%"}, {"frequency_cm-1": 115, "symmetry": "B2", "area_percent_of_strongest": null, "kinetic_energy_and_motion": "N 48%, O 47%"}, {"frequency_cm-1": 119, "symmetry": "B3", "area_percent_of_strongest": null, "kinetic_energy_and_motion": "La 53%, O 37%"}, {"frequency_cm-1": 125, "symmetry": "B1", "area_percent_of_strongest": null, "kinetic_energy_and_motion": "La 67%, O 29%"}, {"frequency_cm-1": 136, "symmetry": "B3", "area_percent_of_strongest": null, "kinetic_energy_and_motion": "La 76%, O 22%"}, {"frequency_cm-1": 145, "symmetry": "B1", "area_percent_of_strongest": null, "kinetic_energy_and_motion": "La 52%, N 25%, O 20%"}, {"frequency_cm-1": 147, "symmetry": "A", "area_percent_of_strongest": null, "kinetic_energy_and_motion": "La 98%"}, {"frequency_cm-1": 192, "symmetry": "B2", "area_percent_of_strongest": null, "kinetic_energy_and_motion": "La 39%, Ti 25%, O 21%"}, {"frequency_cm-1": 229, "symmetry": "B3", "area_percent_of_strongest": null, "kinetic_energy_and_motion": "Ti 50%, O 36%"}, {"frequency_cm-1": 229, "symmetry": "B1", "area_percent_of_strongest": null, "kinetic_energy_and_motion": "Ti 74%, O 15%; stretches Ti–O"}, {"frequency_cm-1": 257, "symmetry": "A", "area_percent_of_strongest": null, "kinetic_energy_and_motion": "O 91%"}, {"frequency_cm-1": 270, "symmetry": "B3", "area_percent_of_strongest": null, "kinetic_energy_and_motion": "O 59%, Ti 21%, N 20%"}, {"frequency_cm-1": 286, "symmetry": "A", "area_percent_of_strongest": null, "kinetic_energy_and_motion": "N 56%, O 44%"}, {"frequency_cm-1": 364, "symmetry": "B2", "area_percent_of_strongest": null, "kinetic_energy_and_motion": "O 74%, N 21%"}, {"frequency_cm-1": 392, "symmetry": "B2", "area_percent_of_strongest": null, "kinetic_energy_and_motion": "Ti 94%"}, {"frequency_cm-1": 395, "symmetry": "B1", "area_percent_of_strongest": null, "kinetic_energy_and_motion": "Ti 65%, O 30%"}, {"frequency_cm-1": 402, "symmetry": "A", "area_percent_of_strongest": null, "kinetic_energy_and_motion": "Ti 98%"}, {"frequency_cm-1": 432, "symmetry": "B1", "area_percent_of_strongest": null, "kinetic_energy_and_motion": "O 46%, Ti 34%, N 19%"}, {"frequency_cm-1": 445, "symmetry": "B3", "area_percent_of_strongest": null, "kinetic_energy_and_motion": "O 85%; stretches Ti–O"}, {"frequency_cm-1": 462, "symmetry": "B2", "area_percent_of_strongest": null, "kinetic_energy_and_motion": "O 79%, N 20%; stretches Ti–O"}, {"frequency_cm-1": 468, "symmetry": "A", "area_percent_of_strongest": null, "kinetic_energy_and_motion": "O 61%, N 37%"}, {"frequency_cm-1": 496, "symmetry": "B3", "area_percent_of_strongest": null, "kinetic_energy_and_motion": "O 59%, N 39%; stretches Ti–O"}, {"frequency_cm-1": 535, "symmetry": "B3", "area_percent_of_strongest": null, "kinetic_energy_and_motion": "O 61%, N 39%; stretches Ti–O"}, {"frequency_cm-1": 538, "symmetry": "B1", "area_percent_of_strongest": null, "kinetic_energy_and_motion": "O 75%, N 25%; stretches Ti–O"}, {"frequency_cm-1": 580, "symmetry": "B2", "area_percent_of_strongest": null, "kinetic_energy_and_motion": "N 82%, O 18%; stretches Ti–N"}, {"frequency_cm-1": 859, "symmetry": "B3", "area_percent_of_strongest": null, "kinetic_energy_and_motion": "N 72%, O 27%; stretches Ti–N"}], "optical_modes_by_where_symmetry_allows_them": {"Raman": "5A", "Raman and infrared": "7B1 + 7B2 + 8B3"}, "mean_electronic_permittivity": 7.71}, "ground_state": {"method": "r²SCAN", "program": "dft", "energy_above_hull_meV_per_atom": 0, "magnetic_order": "none"}, "notes_on_the_results": {"notes": ["By the unsettled areas, the line of largest area above 50 cm⁻¹, at 402 cm⁻¹ and of symmetry A, has an efficiency of 1858 × 10⁻⁹ per cm and steradian, and 35% of the area of all the transverse lines above 50 cm⁻¹. Together, they have 5367 × 10⁻⁹ per cm and steradian.", "No strongest line or area counts as a value, since the structure is unstable as calculated.", "In the vibration at 402 cm⁻¹, with the largest move of an atom taken as 0.1 Å, the first-order changes of length include +0.07 Å for Ti–N (1.93 Å long), −0.07 to 0.00 Å for Ti–O (1.99 to 2.10 Å long, and changing most at 2.10) and −0.02 to 0.00 Å for La–O (2.45 to 2.84 Å long, and changing most at 2.45).", "For the three strongest lines by the unsettled areas, the sites with at least 15% of the kinetic energy are: Ti (98%) in the A line at 402 cm⁻¹; O1 (53%) and O2 (18%) in the B1 line at 67 cm⁻¹; O2 (84%) in the A line at 257 cm⁻¹. An element's sites are numbered in the structure's order.", "With a least direct gap of only 1.65 eV in r²SCAN, the Raman strengths are rough, and in our test a gap of 1.2 eV gave ZnO the wrong strongest line. They grow fast as a gap narrows, so any error in the gap shows in them, and a laser of 2.33 eV that is near the real gap, or above it, gives other strengths, by resonance.", "An imaginary frequency means that in r²SCAN the crystal would distort along that vibration. Moving the atoms along the vibration at 65i cm⁻¹ would lower the space group to C2.", "Polar modes are given at their transverse frequencies, with only the Raman area that is scattered within about 15 cm⁻¹ of those. Their longitudinal and oblique waves scatter at other frequencies, up to 888 cm⁻¹, and are left out of the lines, the total and the shares."]}, "run_times": {"this_property": ["r²SCAN DFPT Γ-point phonons, permittivity and Born charges with their ground state (10 atoms, 5×5×5 k-mesh, further k-points of its own for the field's response): 3.3 min on 4 vCPUs (Intel Xeon 6975P-C).", "r²SCAN DFPT Raman tensors and χ⁽²⁾ with their ground state (10 atoms, 4×4×4 k-mesh, 6×6×6 k-mesh for the density and further k-points of its own for the field's response): 2.5 min on 16 vCPUs (AMD EPYC).", "Together these used 54 vCPU-minutes."]}}